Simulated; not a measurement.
{"formula": "GeIrS3", "space_group": "P2_1/m", "property": "plasma frequency and Fermi velocity", "method": {"name": "r²SCAN+rVV10", "program": "The DFT code and BoltzTraP2 26.3.1", "known_error": "In our tests on 28 metals, its plasma frequencies missed the measured ones by 13% in the median and were mostly too high, most of all in the magnets Fe and FeSn, at 1.7 and 2.6 times the measured."}, "notes": ["BoltzTraP2 interpolated the bands from 308 irreducible k-points. The sums over the Fermi surface are at 300 K, without spin–orbit coupling. The plasma frequency is Drude's, unscreened. All electrons are taken to have one mean free path λ, which isn't calculated. Correlations that make electrons heavier are left out."], "values": {"plasma_frequency_eV": 1.85, "rms_fermi_velocity_1e5_m_per_s": 3.13, "resistivity_times_mean_free_path_1e-16_ohm_m2": 47.5, "lowest_plasma_frequency_eV": 1.5, "highest_plasma_frequency_eV": 2.24, "resistivity_times_mean_free_path_along_best_axis_1e-16_ohm_m2": 33.7, "resistivity_times_mean_free_path_along_worst_axis_1e-16_ohm_m2": 66.1}, "structure": {"cell": {"a": 6.128, "b": 3.544, "c": 8.623, "beta": 91.56}, "sites": [["Ge", "2e", 0.0825, 0.25, 0.201], ["Ir", "2e", 0.4199, 0.25, 0.8254], ["S", "2e", 0.0936, 0.25, 0.6714], ["S", "2e", 0.4273, 0.25, 0.3185], ["S", "2e", 0.7099, 0.25, 0.0165]], "relaxed_in": "r²SCAN+rVV10", "starting_structure": "a calculated one from the Alexandria database"}, "ground_state": {"method": "r²SCAN+rVV10", "program": "dft", "energy_above_hull_meV_per_atom": 107, "magnetic_order": "none"}, "notes_on_the_results": {"notes": ["The plasma frequency is 2.24 eV along b, 1.72 at 26° from the normal to the bc plane and 1.50 at 9° from [10−1], with a root mean square of 1.85. On their own k-mesh, these sums have 0.25 states per eV and atom at the Fermi level.", "The resistivity times λ is 33.7 × 10⁻¹⁶ Ω m² along b, 54.4 at 22° from the normal to the bc plane and 66.1 at 13° from [10−1], with a harmonic mean of 47.5."]}, "run_times": {"this_property": ["r²SCAN+rVV10 single point with band energies, 3 runs (10 atoms, 240 k-points): from 11 s (bands at 116 k-points) to 13 s (bands at 320 k-points) on 16 vCPUs (AMD EPYC), summing to 36 s.", "BoltzTraP2, band interpolation and Boltzmann transport, 2 runs (10 atoms, 3 bands): 2 s (116 irreducible k-points) and 2 s (308 irreducible k-points) on 4 vCPUs (Intel Xeon).", "Together these used 9.9 vCPU-minutes."]}}